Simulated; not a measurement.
{"formula": "CrCoRu2", "space_group": "P4/mmm", "property": "electric field gradients and quadrupole couplings", "method": {"name": "r²SCAN", "program": "dft", "known_error": "In our tests on 74 crystals, none a known magnet or with a U, 83 quadrupole couplings lay typically 10% from the measured ones, but small ones can be far off, and in four salts with nearly degenerate d orbitals Fe's Mössbauer splittings were mostly 1.6 to 3 times too large."}, "notes": ["The gradients are for atoms at rest. Vzz is the tensor's principal value of largest size. A coupling is the size of eQVzz/h, for the isotope's tabulated quadrupole moment Q (Stone, IAEA, INDC(NDS)-0833, 2021).", "The gradients are those of the magnetic state, whose order, uneven filling of the orbitals or slight distortion can give a site a gradient or an asymmetry that the structure's symmetry forbids. Where it makes a site's atoms differ, the largest is given. An NQR line leaves out the hyperfine field of that order, which would split it.", "The remaining notes are on the crystal's structure and ground state.", "r²SCAN puts the magnetic metals Cr, Fe and Co too low in energy beside many of their compounds, so one that has been made can seem unstable, most of all where that element is among its competing phases.", "r²SCAN can give a metal moments that are too large, or that the real one lacks, and can choose the wrong order."], "caution": "Some of these results are doubtful; see the notes after them.", "structure": {"cell": {"a": 3.775, "c": 3.59}, "sites": [["Cr", "1a", 0, 0, 0], ["Co", "1c", 0.5, 0.5, 0], ["Ru", "2e", 0, 0.5, 0.5]], "relaxed_in": "r²SCAN", "starting_structure": "a calculated one from the Alexandria database"}, "values": {"sites": {"Cr": {"Vzz_1e21_V_per_m2": -0.08, "asymmetry": 0.0, "isotope": "53Cr", "quadrupole_coupling_size_MHz": 0.303, "highest_NQR_line_MHz": 0.152}, "Co": {"Vzz_1e21_V_per_m2": 2.41, "asymmetry": 0.0, "Vzz_axis": "along c", "isotope": "59Co", "quadrupole_coupling_size_MHz": 24.5, "highest_NQR_line_MHz": 5.25}, "Ru": {"Vzz_1e21_V_per_m2": 3.04, "asymmetry": 0.41, "isotope": "101Ru", "quadrupole_coupling_size_MHz": 33.8, "highest_NQR_line_MHz": 9.83}}}, "ground_state": {"method": "r²SCAN", "program": "dft", "energy_above_hull_meV_per_atom": 128, "magnetic_order": "ferrimagnetic"}, "notes_on_the_results": {"notes": ["By Löwdin's projections, Co's d orbitals hold 7.67 electrons, and dxy + dx²−y² − (dxz + dyz)/2 − dz² is +0.13, with z along the axis of Vzz. These counts move charge from anions to cations, so they compare only between sites with like neighbours, and to about 0.03 electron. A positive imbalance makes Vzz more positive, but uneven p orbitals, which aren't counted, often outweigh it.", "At Cr and Ru, a coarser mesh of k-points may change the gradient by up to a quarter, or by 0.04 × 10²¹ V/m² where it is small.", "The remaining notes are on the crystal's structure and ground state.", "The ground state leaves out spin–orbit coupling, which is strong on Ru, and can change or remove the moments, and with them the order and any gap."]}, "run_times": {"this_property": ["r²SCAN single point with electric field gradients, 2 runs (4 atoms, spin-polarised): 59 s (7,200 k-points) and 1.9 min (19,404 k-points) on 16 vCPUs (Intel Xeon).", "r²SCAN single point (4 atoms, 4,056 k-points, spin-polarised): 2.3 min on 4 vCPUs (Intel Xeon).", "Together these used 55 vCPU-minutes."]}}